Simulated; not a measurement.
{"material": "amorphous SiO₂/largely crystalline HfO₂ with an oxide layer of 50% Al and 50% Ti, at 3.6×10¹⁴ cations/cm²", "family": "thinner and thicker dipole layers between amorphous silica and largely crystalline hafnia", "design": {"dopant": "Al", "codopant": "Ti", "share": 50, "cations": 4}, "added_cations_1e14_per_cm2": {"Al": 1.81, "Ti": 1.81}, "method": "Learned potentials made this structure. NEP89 quenched the two films, and PET-MAD relaxed them, and then, with every mass set to 25 u, melted the middle of the stack at 5000 K, held it at 3200 K for 4.5 ps, cooled it to 1400 K in 9 ps and then to 100 K, and relaxed it. r²SCAN at 500 eV (PAW, Γ point, dipole correction) then relaxed it for up to 12 steps, towards 0.12 eV/Å. Atoms tagged 0 stayed where the potentials put them, and those tagged 2 moved as one body. The undoped stacks' and crystalline oxides' values were calculated beforehand in the DFT code, with the same PAW files. A threshold shift is the vacuum step of a blank, which is the same stack with a layer of HfO₂, less this stack's. The blank's layer has as many cations as this one. What HSE06 adds to the blank is taken from a blank with eight. No cell was tested for whether bonds still join the silica to the hafnia.", "check_against_measurements": "At this dose the method failed its check. With La, Al and Y, mean shifts from the blank were 0.165 V off, where predicting no shift gives 0.166, though the three came out in the measured order. From the stack with no layer, which wasn't the check's zero, they were 0.05 V off. The measured values were interpolated or scaled from other doses, and the other elements and quantities are unchecked at this one. Measured with Al alone, in other stacks: +40 mV for each 10¹⁴/cm² (Suarez-Segovia et al., IEEE Electron Device Letters), and +0.12 V for 0.56 nm of its oxide (Zheng et al., IEEE Transactions on Electron Devices, 2022). Measured with Ti alone, in other stacks: about +0.25 V for 1 nm of its oxide (Maeng et al., Applied Physics Letters 96, 082905, 2010).", "limits": "There is no silicon channel, gate metal or fixed charge, and the layer was put at the interface by hand. The potentials have no explicit long-range electrostatics. PET-MAD's energies favour large dipoles more than r²SCAN's do, so it probably exaggerates differences between layers. The slab's free faces can set its gap. The melt's height is fixed by an assumed volume for each oxide, which the added thickness mostly repeats.", "note": "This is one small glass. Its step scatters from glass to glass by 0.6 to 1.2 V, depending on the layer, so only the mean of many is a prediction. A state's shares are as the DFT code divides it among the atoms, and another division would give other shares.", "zero_of_the_shifts": "The blank only adds HfO₂ to HfO₂, which should shift nothing, yet its vacuum step lies 0.21 ± 0.05 V from that of the stack with no layer, for an unknown cause. So the zero of these shifts is unsure by about that much, and those from the blank were mostly more negative than the measured ones.", "threshold_shift_of_all_cells_V": {"mean": 0.027, "standard_error": 0.071, "cells": 127, "mean_from_the_stack_with_no_layer": 0.244}, "r2SCAN": {"vacuum_step_hafnia_less_silica_eV": -0.944, "slab_gap_eV": 3.518, "highest_filled_state_shares": {"Si": 0.0, "O": 0.96, "Hf": 0.04, "Al": 0.0, "Ti": 0.0}, "lowest_empty_state_shares": {"Si": 0.01, "O": 0.24, "Hf": 0.04, "Al": 0.0, "Ti": 0.71}, "threshold_shift_V": -0.123, "largest_force_left_eV_per_angstrom": 0.053, "dopants": {"Al": {"effective_coordination_number": 5.3, "oxygen_bond_angstrom": 1.889, "share_of_its_oxygens_on_Si": 0.36, "share_of_its_oxygens_on_Hf": 0.91}, "Ti": {"effective_coordination_number": 3.96, "oxygen_bond_angstrom": 1.85, "share_of_its_oxygens_on_Si": 0.5, "share_of_its_oxygens_on_Hf": 0.5}}, "Si_O_Si_bridges": 40, "oxygens_on_one_Si": 16, "O_O_bonds": 0}, "structure_from_the_learned_potentials": {"cell_angstrom": [10.5, 10.5, 28.0], "elements": "Si Si Si O O Si O Si O O O O O Si O Si O Si O O O Si O O Si O O O O O Si Si Si O Si Si O Si O O O O Si O Si O O O O O Si Si O O O Si Si O O O Si O O Si O O O O O O O O Hf O O O Hf O O O O O O O O O O O Hf Hf O O O O Hf O Hf Hf Hf Hf Hf O O O O Hf O Hf O Hf Hf O O O O Hf O O Hf O Hf Hf Hf O O Hf Hf O Hf Hf O O O O Hf O O O O O O O O O Al Al O Ti O Ti O O O O O", "tags": "10000010011110101010001000001111110011000001101000111111111011110110100012221221221222211111122111212121121212221121112221122111221221211122122111111111111", "positions_angstrom": [[5.057, 4.457, 11.109], [4.351, 6.326, 8.999], [2.448, 8.462, 8.15], [2.838, 4.144, 6.31], [7.627, 9.33, 5.452], [5.653, 1.527, 7.9], [5.15, 0.796, 9.21], [7.677, 0.293, 6.147], [6.146, 0.677, 6.58], [3.329, 1.681, 15.252], [7.194, 9.246, 14.587], [4.296, 5.934, 10.602], [5.047, 4.816, 12.672], [7.079, 5.138, 6.252], [8.025, 9.953, 11.933], [1.261, 4.443, 6.56], [1.404, 3.449, 10.493], [0.442, 7.311, 6.501], [2.288, 5.877, 12.656], [1.574, 8.473, 6.767], [0.241, 3.421, 5.759], [9.214, 2.897, 6.075], [8.475, 4.668, 12.208], [8.537, 1.519, 5.416], [8.112, 7.9, 6.082], [5.745, 7.101, 8.841], [7.882, 7.853, 7.703], [10.353, 6.924, 7.952], [9.333, 4.043, 9.889], [0.101, 10.49, 11.779], [0.095, 7.488, 9.5], [9.281, 10.098, 10.878], [8.103, 4.799, 10.649], [0.388, 6.048, 10.255], [7.291, 6.694, 8.692], [4.309, 4.074, 6.989], [5.678, 7.704, 12.818], [7.208, 10.344, 13.318], [3.362, 9.729, 8.498], [4.557, 2.524, 7.301], [8.149, 4.062, 5.691], [8.451, 0.153, 7.565], [8.473, 1.536, 8.433], [9.573, 8.629, 10.139], [3.904, 0.004, 9.801], [7.405, 5.312, 7.844], [1.479, 8.33, 9.441], [3.285, 7.091, 8.065], [7.002, 2.208, 8.503], [9.685, 7.836, 5.648], [4.872, 9.03, 12.278], [9.437, 4.691, 13.476], [8.03, 6.352, 10.093], [4.075, 3.247, 10.739], [8.599, 4.065, 14.729], [0.315, 10.402, 13.39], [2.639, 2.54, 11.09], [8.999, 0.874, 9.867], [0.411, 4.013, 13.561], [4.376, 4.826, 8.423], [4.388, 1.297, 16.404], [6.561, 4.263, 10.51], [0.001, 1.365, 14.103], [0.421, 4.481, 9.702], [0.984, 4.418, 8.18], [2.819, 1.031, 10.438], [3.366, 8.436, 12.671], [9.368, 2.627, 7.673], [5.623, 10.348, 12.856], [7.318, 6.586, 5.518], [1.026, 5.926, 5.922], [5.529, 4.662, 6.063], [0.695, 6.434, 18.363], [3.771, 6.446, 20.761], [6.259, 1.2, 22.521], [3.772, 9.946, 20.763], [6.207, 3.018, 18.368], [6.301, 6.447, 20.564], [1.054, 6.442, 20.585], [5.146, 4.71, 18.825], [6.258, 4.698, 22.518], [3.459, 1.193, 22.581], [5.428, 1.328, 19.007], [8.698, 8.194, 22.584], [1.013, 4.693, 22.541], [6.258, 8.203, 22.514], [9.028, 2.94, 20.769], [2.503, 3.427, 17.901], [5.352, 9.945, 18.26], [9.658, 7.707, 15.09], [4.805, 8.157, 18.988], [7.806, 3.29, 17.135], [2.425, 2.386, 12.67], [6.3, 9.954, 20.56], [2.31, 6.444, 22.164], [7.423, 9.975, 18.289], [1.734, 2.568, 14.487], [5.925, 6.613, 18.319], [10.146, 1.191, 21.064], [9.348, 9.925, 18.296], [7.551, 9.945, 22.149], [9.042, 8.745, 16.648], [1.055, 9.945, 20.583], [1.319, 7.378, 14.942], [10.405, 4.636, 18.864], [2.31, 2.942, 22.164], [7.76, 6.042, 18.201], [10.143, 4.691, 21.067], [10.334, 8.2, 18.898], [7.551, 6.444, 22.151], [2.31, 9.944, 22.165], [9.028, 9.942, 20.767], [2.496, 6.205, 17.659], [3.684, 0.292, 17.465], [6.303, 2.943, 20.561], [0.711, 2.879, 18.282], [10.01, 6.188, 13.713], [0.241, 2.697, 16.316], [7.551, 2.941, 22.15], [3.458, 8.194, 22.58], [4.89, 4.696, 21.045], [8.952, 2.067, 15.353], [3.521, 4.722, 16.796], [1.055, 2.938, 20.582], [3.774, 2.945, 20.765], [5.768, 7.524, 15.071], [8.333, 5.23, 16.532], [5.889, 0.525, 16.378], [4.888, 8.198, 21.042], [4.891, 1.196, 21.044], [9.831, 9.264, 13.933], [1.014, 8.195, 22.541], [8.697, 4.691, 22.582], [2.311, 4.493, 15.182], [10.144, 8.194, 21.066], [8.734, 0.599, 16.561], [10.277, 1.148, 18.875], [6.224, 8.362, 16.892], [1.015, 1.195, 22.541], [8.701, 1.19, 22.583], [4.857, 2.872, 16.849], [9.028, 6.443, 20.772], [3.457, 4.695, 22.579], [4.241, 8.976, 15.233], [1.326, 5.673, 14.095], [7.406, 9.803, 16.333], [10.12, 6.112, 16.609], [2.743, 8.565, 14.43], [5.374, 5.862, 16.509], [3.973, 6.355, 12.756], [7.737, 1.225, 13.965], [1.79, 10.094, 13.988], [3.969, 6.614, 14.543], [7.766, 6.661, 15.229], [4.561, 9.343, 10.725]]}, "structure_after_r2SCAN": {"cell_angstrom": [10.5, 10.5, 28.0], "elements": "Si Si Si O O Si O Si O O O O O Si O Si O Si O O O Si O O Si O O O O O Si Si Si O Si Si O Si O O O O Si O Si O O O O O Si Si O O O Si Si O O O Si O O Si O O O O O O O O Hf O O O Hf O O O O O O O O O O O Hf Hf O O O O Hf O Hf Hf Hf Hf Hf O O O O Hf O Hf O Hf Hf O O O O Hf O O Hf O Hf Hf Hf O O Hf Hf O Hf Hf O O O O Hf O O O O O O O O O Al Al O Ti O Ti O O O O O", "tags": "10000010011110101010001000001111110011000001101000111111111011110110100012221221221222211111122111212121121212221121112221122111221221211122122111111111111", "positions_angstrom": [[5.001, 4.506, 11.159], [4.351, 6.326, 8.999], [2.448, 8.462, 8.15], [2.838, 4.144, 6.31], [7.627, 9.33, 5.452], [5.653, 1.527, 7.9], [5.133, 0.816, 9.212], [7.677, 0.293, 6.147], [6.146, 0.677, 6.58], [3.25, 1.852, 15.222], [7.118, 9.361, 14.583], [4.251, 5.964, 10.601], [4.95, 4.91, 12.711], [7.079, 5.138, 6.252], [7.976, 9.982, 11.916], [1.261, 4.443, 6.56], [1.357, 3.446, 10.474], [0.442, 7.311, 6.501], [2.172, 6.019, 12.652], [1.574, 8.473, 6.767], [0.241, 3.421, 5.759], [9.214, 2.897, 6.075], [8.425, 4.737, 12.206], [8.537, 1.519, 5.416], [8.112, 7.9, 6.082], [5.745, 7.101, 8.841], [7.882, 7.853, 7.703], [10.353, 6.924, 7.952], [9.289, 4.055, 9.889], [0.051, 10.558, 11.802], [0.087, 7.497, 9.504], [9.258, 10.123, 10.888], [8.06, 4.819, 10.651], [0.359, 6.05, 10.247], [7.291, 6.694, 8.692], [4.309, 4.074, 6.989], [5.591, 7.787, 12.838], [7.161, 10.426, 13.289], [3.362, 9.729, 8.498], [4.557, 2.524, 7.301], [8.149, 4.062, 5.691], [8.451, 0.153, 7.565], [8.473, 1.536, 8.433], [9.579, 8.649, 10.16], [3.88, 0.03, 9.797], [7.405, 5.312, 7.844], [1.479, 8.324, 9.44], [3.285, 7.091, 8.065], [7.002, 2.208, 8.503], [9.685, 7.836, 5.648], [4.809, 9.116, 12.286], [9.357, 4.824, 13.486], [8.018, 6.37, 10.093], [4.024, 3.291, 10.793], [8.513, 4.205, 14.737], [0.246, 10.529, 13.416], [2.589, 2.564, 11.102], [8.997, 0.888, 9.862], [0.336, 4.167, 13.556], [4.376, 4.826, 8.423], [4.306, 1.48, 16.373], [6.503, 4.309, 10.552], [-0.066, 1.502, 14.106], [0.382, 4.486, 9.691], [0.984, 4.418, 8.18], [2.8, 1.061, 10.437], [3.286, 8.565, 12.662], [9.368, 2.627, 7.673], [5.573, 10.437, 12.833], [7.318, 6.586, 5.518], [1.026, 5.926, 5.922], [5.529, 4.662, 6.063], [0.554, 6.651, 18.384], [3.567, 6.682, 20.747], [6.054, 1.436, 22.506], [3.567, 10.182, 20.749], [6.06, 3.24, 18.366], [6.096, 6.683, 20.55], [0.849, 6.678, 20.571], [4.924, 4.916, 18.805], [6.053, 4.934, 22.504], [3.254, 1.428, 22.567], [5.283, 1.554, 18.986], [8.494, 8.43, 22.57], [0.808, 4.929, 22.527], [6.054, 8.439, 22.5], [8.823, 3.175, 20.755], [2.353, 3.562, 17.916], [5.244, 10.149, 18.265], [9.522, 7.853, 15.11], [4.647, 8.372, 18.973], [7.673, 3.418, 17.129], [2.323, 2.439, 12.672], [6.096, 10.189, 20.546], [2.106, 6.68, 22.15], [7.306, 10.174, 18.29], [1.638, 2.724, 14.487], [5.76, 6.808, 18.316], [9.941, 1.427, 21.05], [9.221, 10.134, 18.281], [7.347, 10.18, 22.134], [8.905, 8.892, 16.663], [0.85, 10.18, 20.569], [1.207, 7.518, 14.94], [10.224, 4.855, 18.84], [2.105, 3.178, 22.15], [7.555, 6.102, 18.206], [9.938, 4.927, 21.052], [10.172, 8.406, 18.898], [7.346, 6.68, 22.137], [2.105, 10.18, 22.151], [8.823, 10.178, 20.753], [2.345, 6.376, 17.686], [3.593, 0.469, 17.427], [6.098, 3.178, 20.547], [0.541, 3.092, 18.277], [9.887, 6.332, 13.729], [0.108, 2.876, 16.298], [7.346, 3.177, 22.136], [3.254, 8.43, 22.566], [4.685, 4.932, 21.031], [8.841, 2.198, 15.32], [3.373, 4.884, 16.848], [0.851, 3.174, 20.568], [3.569, 3.181, 20.751], [5.662, 7.647, 15.09], [8.252, 5.349, 16.563], [5.803, 0.704, 16.346], [4.684, 8.433, 21.028], [4.686, 1.432, 21.03], [9.735, 9.431, 13.984], [0.81, 8.431, 22.527], [8.492, 4.927, 22.568], [2.195, 4.652, 15.202], [9.939, 8.43, 21.052], [8.635, 0.738, 16.524], [10.086, 1.388, 18.868], [6.124, 8.531, 16.896], [0.81, 1.431, 22.527], [8.496, 1.426, 22.569], [4.742, 3.062, 16.833], [8.824, 6.679, 20.758], [3.253, 4.931, 22.565], [4.171, 9.11, 15.211], [1.223, 5.832, 14.114], [7.291, 9.953, 16.325], [10.003, 6.317, 16.63], [2.662, 8.678, 14.428], [5.173, 6.075, 16.516], [3.864, 6.453, 12.756], [7.686, 1.326, 13.895], [1.718, 10.211, 14.002], [3.837, 6.76, 14.524], [7.641, 6.771, 15.266], [4.537, 9.374, 10.718]]}, "run_times": ["melt and quench of 2 cells with the learned potential PET-MAD, 64 runs (155 atoms): 1,878 to 4,129 s each on 4 vCPUs (AMD EPYC, Intel Xeon).", "r²SCAN relaxation, 128 runs (155 atoms): 105 to 705 s each on 16 vCPUs (AMD EPYC, Intel Xeon).", "HSE06 single point, 4 runs (155 atoms): 358 to 824 s each on 16 vCPUs (AMD EPYC, Intel Xeon)."]}